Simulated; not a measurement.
{"film": "amorphous In–Ga–Zn oxide (In:Ga:Zn = 1:4:1)", "defect": "one added H", "method": "Plane-wave PAW DFT in VASP 6.6.1, with the potentials In_d, Ga_d_GW, Zn, O and H, at 450 eV, in a periodic amorphous cell of about 72 metal atoms, made self-consistent at the one k-point (¼, ¼, ¼). Each run begins with a rough one in PBEsol, which in a charged cell gives a BRMIX warning, as it starts from neutral atoms. Every run is a single point at a structure that r²SCAN relaxed in our DFT code, in a cell that a learned potential had quenched. A defect's structure is a minimum from a search about one site. It needn't be the lowest there, nor its charge the stable one. The cell has one defect for about 100 O, and a uniform background cancels any charge. Its O are matched to the perfect film's by the least movement, which also names any vacant site, and a distance from the defect is from the nearest of that site and its H. The O K edge is the absorption of X-rays by one O's 1s electron, in the dipole approximation, as the mean of three polarisations. The cell is made self-consistent, without spin, with a whole 1s electron or half of one taken from that O and from the cell, in the meta-GGA r²SCAN or LAK. With that density held, the empty levels are found at four special k-points. A line's energy is its level, plus the cost in total energy of the whole hole in the same functional, plus one constant for each method, which puts crystalline ZnO's highest peak at 537.6 eV, the median of seven published spectra, which span 1.1 eV. Lines are Gaussians, 1 eV wide at half height, and there are no vibrations or excitations of a second electron. Everything is for 528 to 548 eV. The edge is where the cross-section first reaches 0.25 Mb, the mean energy is weighted by it, and a peak is a maximum that stands out by 3% of the highest. An initial-state shift is the depth of r²SCAN's 1s level with no hole, less the mean in the perfect cell. For that, the levels of the half of the atoms that lie furthest from the defect are aligned with the perfect cell's. The O is the hydroxyl's, or at a vacancy the one within 4 Å whose level the vacancy changes most, up or down. It's compared with the O at the same site of the perfect film. A film's spectrum would be the mean over all its O. The initial-state shifts aren't corrected for the charged defect's periodic images or background. In, Ga and Zn count as bonded to O within 2.65, 2.35 and 2.5 Å, and to H within 2.45, 2.2 and 2.25, and H to O within 1.3. Sites with no such form, which can be most of them, give no value. Two sites that lead to one form count once, and a quantity is over those that have it in all its methods.", "film's_making": "The film is modelled by 8 cubic, periodic and stoichiometric cells of 174 atoms, with no surface and no hydrogen of their own. A learned potential cooled each from a melt, at 10 K/ps from 1,900 to 700 K, at no pressure. r²SCAN relaxed the cells to zero pressure, though a cube keeps a shear stress of about 1 GPa, and aged them: it put a vacancy (neutral, and +2) or a proton at each O, or a hydride beside each metal atom, relaxed, undid that and relaxed again, and kept any form that was over 0.04 eV lower with no O–O or metal–metal bond. A wider search can still find lower ones. A sputtered or ALD film isn't made so, and its structure may differ.", "known_errors": "At three sites in r²SCAN with a whole hole, a 3×3×3 mesh in place of the four k-points changed the cross-section by 1% on average, and moved the edge and peaks by at most 0.1 eV, though a faint peak can come or go. No larger cell was tried, and no second code has repeated a spectrum.", "lab_check": "Six measured peaks of crystalline β-Ga₂O₃, In₂O₃ and Mg(OH)₂ were compared with our nearest ones. On the scale that we had fixed beforehand, from the highest peaks of ZnO and MgO, r²SCAN's with a whole hole were 1.0 eV off on average, or 30% of the peaks' spacing, which misses our bar of 15%. That matched different peaks of MgO, so after seeing the spectra we set the scale here on ZnO alone. On it the miss is 0.5 eV (15%) with a whole hole in either functional, which is no fresh test. Half a hole does as well on the oxides, but gives no separate first peak in the hydroxide. The heights weren't checked, and we found no measured spectrum of a film like these or of a defect.", "summary_of": "O K edges", "density_g/cm³": 5.53, "cells": 8, "the change from the perfect film in the edge of a hydroxyl's O at charge +1, in eV": {"values": 32, "how_many_of_those_are_of_a_form_that": {"leaves a lasting rearrangement of the film": 5, "lies over another that a wider search found at its site": 2}, "mean": {"r²SCAN, whole hole": 1.84, "r²SCAN, half a hole": 1.99, "LAK, whole hole": 1.9}, "standard_deviation": {"r²SCAN, whole hole": 0.34, "r²SCAN, half a hole": 0.39, "LAK, whole hole": 0.35}, "least": {"r²SCAN, whole hole": 1.16, "r²SCAN, half a hole": 1.18, "LAK, whole hole": 1.17}, "most": {"r²SCAN, whole hole": 2.42, "r²SCAN, half a hole": 2.6, "LAK, whole hole": 2.52}, "mean_by_the_atom's_neighbours,_or_for_a_hydroxyl's_H_by_its_O's": {"Ga2 (7 values)": {"r²SCAN, whole hole": 1.62, "r²SCAN, half a hole": 1.78, "LAK, whole hole": 1.69}, "GaZn (6 values)": {"r²SCAN, whole hole": 1.96, "r²SCAN, half a hole": 2.12, "LAK, whole hole": 2.04}, "InGa (6 values)": {"r²SCAN, whole hole": 1.98, "r²SCAN, half a hole": 2.17, "LAK, whole hole": 2.02}, "InGa2 (3 values)": {"r²SCAN, whole hole": 1.8, "r²SCAN, half a hole": 1.84, "LAK, whole hole": 1.91}, "InGaZn (4 values)": {"r²SCAN, whole hole": 1.96, "r²SCAN, half a hole": 2.1, "LAK, whole hole": 2.02}}}, "the change from the perfect film in the mean energy of a hydroxyl's O at charge +1, in eV": {"values": 32, "how_many_of_those_are_of_a_form_that": {"leaves a lasting rearrangement of the film": 5, "lies over another that a wider search found at its site": 2}, "mean": {"r²SCAN, whole hole": 0.88, "r²SCAN, half a hole": 1.3, "LAK, whole hole": 0.9}, "standard_deviation": {"r²SCAN, whole hole": 0.27, "r²SCAN, half a hole": 0.3, "LAK, whole hole": 0.29}, "least": {"r²SCAN, whole hole": 0.29, "r²SCAN, half a hole": 0.77, "LAK, whole hole": 0.24}, "most": {"r²SCAN, whole hole": 1.49, "r²SCAN, half a hole": 1.99, "LAK, whole hole": 1.55}, "mean_by_the_atom's_neighbours,_or_for_a_hydroxyl's_H_by_its_O's": {"Ga2 (7 values)": {"r²SCAN, whole hole": 0.74, "r²SCAN, half a hole": 1.1, "LAK, whole hole": 0.77}, "GaZn (6 values)": {"r²SCAN, whole hole": 0.96, "r²SCAN, half a hole": 1.44, "LAK, whole hole": 0.98}, "InGa (6 values)": {"r²SCAN, whole hole": 1.03, "r²SCAN, half a hole": 1.48, "LAK, whole hole": 1.04}, "InGa2 (3 values)": {"r²SCAN, whole hole": 0.98, "r²SCAN, half a hole": 1.33, "LAK, whole hole": 1.02}, "InGaZn (4 values)": {"r²SCAN, whole hole": 0.97, "r²SCAN, half a hole": 1.36, "LAK, whole hole": 0.99}}}, "the edge of a hydroxyl's O at charge +1, in eV": {"values": 32, "how_many_of_those_are_of_a_form_that": {"leaves a lasting rearrangement of the film": 5, "lies over another that a wider search found at its site": 2}, "mean": {"r²SCAN, whole hole": 533.79, "r²SCAN, half a hole": 533.95, "LAK, whole hole": 533.81}, "standard_deviation": {"r²SCAN, whole hole": 0.31, "r²SCAN, half a hole": 0.38, "LAK, whole hole": 0.34}, "least": {"r²SCAN, whole hole": 532.87, "r²SCAN, half a hole": 532.93, "LAK, whole hole": 532.88}, "most": {"r²SCAN, whole hole": 534.38, "r²SCAN, half a hole": 534.59, "LAK, whole hole": 534.49}, "mean_by_the_atom's_neighbours,_or_for_a_hydroxyl's_H_by_its_O's": {"Ga2 (7 values)": {"r²SCAN, whole hole": 533.97, "r²SCAN, half a hole": 534.21, "LAK, whole hole": 534.0}, "GaZn (6 values)": {"r²SCAN, whole hole": 533.9, "r²SCAN, half a hole": 534.1, "LAK, whole hole": 533.91}, "InGa (6 values)": {"r²SCAN, whole hole": 533.62, "r²SCAN, half a hole": 533.77, "LAK, whole hole": 533.61}, "InGa2 (3 values)": {"r²SCAN, whole hole": 533.93, "r²SCAN, half a hole": 533.94, "LAK, whole hole": 533.99}, "InGaZn (4 values)": {"r²SCAN, whole hole": 533.89, "r²SCAN, half a hole": 533.97, "LAK, whole hole": 533.92}}}, "the mean energy of a hydroxyl's O at charge +1, in eV": {"values": 32, "how_many_of_those_are_of_a_form_that": {"leaves a lasting rearrangement of the film": 5, "lies over another that a wider search found at its site": 2}, "mean": {"r²SCAN, whole hole": 539.51, "r²SCAN, half a hole": 540.26, "LAK, whole hole": 539.5}, "standard_deviation": {"r²SCAN, whole hole": 0.3, "r²SCAN, half a hole": 0.3, "LAK, whole hole": 0.32}, "least": {"r²SCAN, whole hole": 538.8, "r²SCAN, half a hole": 539.45, "LAK, whole hole": 538.73}, "most": {"r²SCAN, whole hole": 540.03, "r²SCAN, half a hole": 540.79, "LAK, whole hole": 540.01}, "mean_by_the_atom's_neighbours,_or_for_a_hydroxyl's_H_by_its_O's": {"Ga2 (7 values)": {"r²SCAN, whole hole": 539.61, "r²SCAN, half a hole": 540.37, "LAK, whole hole": 539.61}, "GaZn (6 values)": {"r²SCAN, whole hole": 539.6, "r²SCAN, half a hole": 540.38, "LAK, whole hole": 539.56}, "InGa (6 values)": {"r²SCAN, whole hole": 539.44, "r²SCAN, half a hole": 540.19, "LAK, whole hole": 539.4}, "InGa2 (3 values)": {"r²SCAN, whole hole": 539.65, "r²SCAN, half a hole": 540.39, "LAK, whole hole": 539.69}, "InGaZn (4 values)": {"r²SCAN, whole hole": 539.52, "r²SCAN, half a hole": 540.27, "LAK, whole hole": 539.52}}}}